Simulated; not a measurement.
{"formula": "Sr3Cu11", "space_group": "Immm", "property": "optical response and colour of a metal", "method": {"name": "r²SCAN", "program": "dft", "known_error": "In our tests on 21 metals, its reflectance near 633 nm missed the measured one by 4 percentage points in the median, but by 19 to 28 in copper, TiN and AuAl₂, and in an earlier test by 38 in VN."}, "notes": ["The spectrum is that of independent particles, without local fields or spin–orbit coupling. The free electrons' damping isn't calculated, but taken as 0.1 eV. The transitions between bands are smeared by 0.1 eV, and their lifetimes, which would smooth peaks and dips, are left out.", "A reflectance is a flat surface's at normal incidence, and the colour is that of its mirror reflection in daylight. They and ε are means over polarisations. The film is free-standing and has that mean ε, and the sunlight is AM1.5G. The sphere is far smaller than the wavelength, and a value for a range is a mean over photon energy.", "r²SCAN puts the filled d bands of Cu too high, so any transitions from them begin too low, in a true metal by some tenths of an eV.", "The lowest plasmon is taken as the first energy at which ε₁ rises through zero with an ε₂ under 2, or under 5 if that zero is sharp. The strongest peak of energy loss can lie far higher."], "values": {"unscreened_plasma_energy_of_free_electrons_eV": 4.57, "least_unscreened_plasma_energy_over_polarisations_eV": 3.25, "polarisation_of_plasmon_and_onset": "along a", "lowest_plasmon_eV": 7.16, "interband_onset_eV": null, "reflectance_percent": {"450 nm": 53, "550 nm": 59, "633 nm": 63, "650 nm": 64}, "permittivity_at_633_nm": {"ε1": -8.5, "ε2": 11}, "interband_ε2": {"0.5 eV": 61, "0.75 eV": 50, "1 eV": 38, "1.25 eV": 22, "1.5 eV": 14, "2 eV": 11, "3 eV": 6.8, "5 eV": 3.9}, "plasmonic_quality_−ε1/ε2_at_633_nm": 0.76, "colour_CIELAB": {"L*": 82, "a*": 1, "b*": 6, "C*": 6}, "sunlight_absorbed_by_an_opaque_piece_percent": 33, "daylight_through_a_10_nm_film_percent": 38, "width_of_hyperbolic_range_eV": 0.0, "absorption_of_a_small_sphere_in_water_um2_per_um3": {"400 to 700 nm": 26, "700 to 1350 nm": 5.1}, "mean_interband_ε2_from_800_to_2500_nm": 35}, "structure": {"cell": {"a": 4.127, "b": 9.976, "c": 12.256}, "sites": [["Sr", "2a", 0, 0, 0], ["Sr", "4i", 0, 0, 0.307], ["Cu", "2d", 0.5, 0, 0.5], ["Cu", "4h", 0, 0.2218, 0.5], ["Cu", "8l", 0, 0.283, 0.1038], ["Cu", "8l", 0, 0.2939, 0.3044]], "relaxed_in": "r²SCAN", "starting_structure": "a calculated one from the Alexandria database"}, "ground_state": {"method": "r²SCAN", "program": "dft", "energy_above_hull_meV_per_atom": 40, "magnetic_order": "none"}, "notes_on_the_results": {"notes": ["The free electrons' plasma energy is 4.57 eV (5.1 along a, 3.2 along b and 5.1 along c). The plasmon is given for light polarised along a, where the crystal conducts best. With the transitions between bands, the lowest plasmon lies at 7.16 eV, where that polarisation's ε₁ rises through zero and ε₂, with the free electrons' part, is 1.4. By axis, the lowest plasmons are: 7.16 eV along a, none under 8 eV (a zero at 2.43 eV is too damped) along b and 7.89 eV along c.", "For light polarised along a, the ε₂ of the transitions between bands is already over 1 at 0.3 eV, the lowest energy that is looked at, so no onset is given. A clear window, in which it stays under 1 just above the plasmon, is looked for only where the plasmon lies under 5 eV.", "At 633 nm, by axis, ε is −13 + 14i along a, −2.3 + 11i along b and −10 + 8.8i along c. Depending on the polarisation, it reflects 70% along a, 49% along b and 71% along c, a contrast of 22 points.", "The absorption of a small sphere of it in water has no strong, clear peak between 0.5 and 5 eV, but rises to 119 μm² per μm³ by 5 eV. The sphere's plasmon needs ε₁ near −3.5 and a small ε₂.", "From 2.44 eV to 3.35 eV, ε₁ is negative for one polarisation and positive for another, and that is the widest of several such stretches. But to count as hyperbolic it has to be larger in size than ε₂ in both, and no such range is 0.05 eV wide. Within that stretch it comes nearest at 3.00 eV, where ε is −5.7 + 6.2i along a, 1.3 + 8.3i along b and −4.5 + 6.2i along c."]}, "run_times": {"this_property": ["r²SCAN single point with independent-particle optics (14 atoms, 288 k-points, 144-point k-mesh for the optics, 211 bands, k·p interpolation between the k-points): 3.3 min on 4 vCPUs (Intel Xeon)."]}}